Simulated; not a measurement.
{"formula": "Ir2P", "space_group": "Fm-3m", "property": "optical response and colour of a metal", "method": {"name": "r²SCAN", "program": "dft", "known_error": "In our tests on 21 metals, its reflectance near 633 nm missed the measured one by 4 percentage points in the median, but by 19 to 28 in copper, TiN and AuAl₂, and in an earlier test by 38 in VN."}, "notes": ["The spectrum is that of independent particles, without local fields or spin–orbit coupling. The free electrons' damping isn't calculated, but taken as 0.1 eV. The transitions between bands are smeared by 0.1 eV, and their lifetimes, which would smooth peaks and dips, are left out.", "A reflectance is a flat surface's at normal incidence, and the colour is that of its mirror reflection in daylight. They and ε are means over polarisations. The film is free-standing and has that mean ε, and the sunlight is AM1.5G. The sphere is far smaller than the wavelength, and a value for a range is a mean over photon energy. The dip is the lowest clear local minimum from 390 to 750 nm, and its place is only rough.", "The lowest plasmon is taken as the first energy at which ε₁ rises through zero with an ε₂ under 2, or under 5 if that zero is sharp. The strongest peak of energy loss can lie far higher. Over 8 eV ε₁ often grazes zero, so the plasmon can be many eV wide, and another zero could have counted. Its energy hasn't been tested against measurement."], "structure": {"cell": {"a": 5.548}, "sites": [["Ir", "8c", 0.25, 0.25, 0.25], ["P", "4a", 0, 0, 0]], "relaxed_in": "r²SCAN", "starting_structure": "a measured one from the Crystallography Open Database"}, "values": {"unscreened_plasma_energy_of_free_electrons_eV": 7.94, "lowest_plasmon_eV": 10.63, "interband_onset_eV": null, "reflectance_percent": {"450 nm": 44, "550 nm": 33, "633 nm": 32, "650 nm": 38}, "permittivity_at_633_nm": {"ε1": 0.1, "ε2": 5.4}, "dip_in_reflectance": {"wavelength_nm": 600, "reflectance_percent": 28}, "interband_ε2": {"0.5 eV": 29, "0.75 eV": 15, "1 eV": 8.9, "1.25 eV": 4.7, "1.5 eV": 3.3, "2 eV": 4.8, "3 eV": 16, "5 eV": 9.3}, "colour_CIELAB": {"L*": 65, "a*": -1, "b*": -13, "C*": 13}, "sunlight_absorbed_by_an_opaque_piece_percent": 35, "daylight_through_a_10_nm_film_percent": 45, "absorption_of_a_small_sphere_in_water_um2_per_um3": {"400 to 700 nm": 18, "700 to 1350 nm": 6.3}, "mean_interband_ε2_from_800_to_2500_nm": 11}, "ground_state": {"method": "r²SCAN", "program": "dft", "energy_above_hull_meV_per_atom": 0, "magnetic_order": "none"}, "notes_on_the_results": {"notes": ["The mean ε₁ first rises through zero at 1.95 eV, but with an ε₂ of 5.4 that is too damped to count as a plasmon. The lowest zero that is sharp, or has little loss, is the plasmon at 10.63 eV.", "Up to 8 eV, the mean ε₂ of the transitions between bands has local peaks of 30 at 0.4 eV, 19 at 3.2 eV, 15 at 4.5 eV and 12 at 6.4 eV. It is already over 1 at 0.3 eV, the lowest energy that is looked at, so no onset is given. A clear window, in which it stays under 1 just above the plasmon, is looked for only where the plasmon lies under 5 eV.", "Between 0.5 and 5 eV, a small sphere of it in water absorbs with its most prominent peak at 3.62 eV, where its cross-section for each volume is 54 μm² per μm³ and ε is −1.7 + 6.7i. The sphere's plasmon needs ε₁ near −3.5 and a small ε₂."]}, "run_times": {"this_property": ["r²SCAN single point with independent-particle optics (3 atoms, 11×11×11 k-mesh, 24 empty bands): 22 s on 4 vCPUs (AMD EPYC)."]}}